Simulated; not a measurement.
{"material": "amorphous SiTiO₄ on 4H-SiC", "family": "amorphous insulators on GaN and silicon carbide", "design": {"channel": "4H-SiC", "host": "Si", "guest": "Ti", "share": 0.5, "nitrogen": 0}, "what": "one periodic stack of amorphous SiTiO₄ and 4H-SiC(0001), with two interfaces", "formula": "Ti17C120H24O80Si137", "method": "Quenched from the melt with the learned potential PET-MAD, and partly relaxed in r²SCAN with the channel's inner planes held. The barriers use this stack's line-up, HSE06 edges for the channel, and dielectric-dependent PBE0 edges for the vibrating glass. The channel is two mirrored halves, whose backs are capped with hydrogen and face each other across a gap.", "check_against_measurements": {"summary": "Barriers for holes were compared with 18 photoemission values from three groups, mostly of simple oxides on GaN. A change of insulator within one group's values was 0.63 eV off, against 1.03 eV for predicting no change, but among the metal oxides alone it was hardly better than predicting no change. Barriers for electrons failed the same check (1.6 eV off, no better than no change), and oxynitrides, the interface's own dipole and the other properties are unchecked.", "properties": {"barrier for holes": {"bar": "missed, with an error in a change of 0.63 eV, where 0.5 was allowed and predicting no change gives 1.03", "least_change_taken_as_resolved": "0.65 eV"}}, "failed": {"barrier for electrons": "an error in a change of 1.63 eV, against a bar of 0.50 and 1.60 for predicting no change"}}, "caveats": ["The hybrid's gaps of these glasses can miss those of real films by about 2 eV either way. Silica's is 9.9 eV against a measured 8.9 (Afanas'ev and Stesmans, 2000), and MgO's barriers on GaN are 2.3 eV for holes and 0.1 for electrons, against a measured 1.2 and 2.8 (Supardan and colleagues, 2019)."], "caution": "Some of these results are doubtful; see the notes after them.", "against_photoemission": "This very pair wasn't compared. In the check's SiO₂ on 4H-SiC, the insulator's conduction edge over the channel's valence edge is 0.13 eV above one group's measured value, and the barrier for holes is 0.88 eV above one group's measured value. This design may miss by another amount.", "quench_ps": 13.8, "barriers_ev": {"electrons": 1.295, "holes": 2.147}, "r2scan_gap_at_one_k_point_ev": 1.485, "largest_force_left_ev_angstrom": 0.057, "structure_from_learned_potential": {"lattice_angstrom": [[9.228, 5.328, 0.0], [-9.228, 5.328, 0.0], [0.0, 0.0, 45.552]], "sites_fractional": [["Si", 0.9987, 0.506, 0.603], ["Si", 0.168, 0.8399, 0.6027], ["Si", 0.9993, 0.004, 0.601], ["Si", 0.1696, 0.3418, 0.6028], ["Si", 0.328, 0.6657, 0.5988], ["Si", 0.3315, 0.1699, 0.6013], ["Si", 0.4948, 0.5047, 0.6012], ["Si", 0.6641, 0.8367, 0.6008], ["Si", 0.4968, 0.9954, 0.6026], ["Si", 0.6615, 0.3409, 0.6035], ["Si", 0.8305, 0.6715, 0.6013], ["Si", 0.8328, 0.1714, 0.6016], ["C", 0.1627, 0.6714, 0.5879], ["C", 0.3347, 0.0033, 0.5883], ["C", 0.1645, 0.1707, 0.5883], ["C", 0.3312, 0.5017, 0.586], ["C", 0.4986, 0.8336, 0.5869], ["C", 0.4965, 0.3372, 0.588], ["C", 0.6644, 0.6702, 0.5877], ["C", 0.8323, 0.003, 0.5879], ["C", 0.6631, 0.1699, 0.5899], ["C", 0.8314, 0.5037, 0.5889], ["C", 0.9997, 0.8369, 0.588], ["C", 0.0, 0.3388, 0.5889], ["Si", 0.1653, 0.6674, 0.5464], ["Si", 0.3338, 0.0004, 0.5467], ["Si", 0.1663, 0.1676, 0.5466], ["Si", 0.3329, 0.4996, 0.5456], ["Si", 0.5, 0.8334, 0.5459], ["Si", 0.4994, 0.3338, 0.5466], ["Si", 0.666, 0.6671, 0.5462], ["Si", 0.8333, 0.0005, 0.5462], ["Si", 0.6656, 0.1674, 0.5472], ["Si", 0.833, 0.5004, 0.5469], ["Si", 0.0002, 0.8338, 0.5465], ["Si", 0.0003, 0.3347, 0.5469], ["C", 0.1667, 0.5, 0.5326], ["C", 0.3333, 0.8333, 0.5326], ["C", 0.1667, 1.0, 0.5326], ["C", 0.3333, 0.3333, 0.5326], ["C", 0.5, 0.6667, 0.5326], ["C", 0.5, 0.1667, 0.5326], ["C", 0.6667, 0.5, 0.5326], ["C", 0.8333, 0.8333, 0.5326], ["C", 0.6667, 1.0, 0.5326], ["C", 0.8333, 0.3333, 0.5326], ["C", 0.0, 0.6667, 0.5326], ["C", 0.0, 0.1667, 0.5326], ["Si", 0.1667, 0.5, 0.4911], ["Si", 0.3333, 0.8333, 0.4911], ["Si", 0.1667, 1.0, 0.4911], ["Si", 0.3333, 0.3333, 0.4911], ["Si", 0.5, 0.6667, 0.4911], ["Si", 0.5, 0.1667, 0.4911], ["Si", 0.6667, 0.5, 0.4911], ["Si", 0.8333, 0.8333, 0.4911], ["Si", 0.6667, 1.0, 0.4911], ["Si", 0.8333, 0.3333, 0.4911], ["Si", 0.0, 0.6667, 0.4911], ["Si", 0.0, 0.1667, 0.4911], ["C", 0.1667, 0.6667, 0.4772], ["C", 0.3333, 0.0, 0.4772], ["C", 0.1667, 0.1667, 0.4772], ["C", 0.3333, 0.5, 0.4772], ["C", 0.5, 0.8333, 0.4772], ["C", 0.5, 0.3333, 0.4772], ["C", 0.6667, 0.6667, 0.4772], ["C", 0.8333, 0.0, 0.4772], ["C", 0.6667, 0.1667, 0.4772], ["C", 0.8333, 0.5, 0.4772], ["C", 0.0, 0.8333, 0.4772], ["C", 0.0, 0.3333, 0.4772], ["Si", 0.1667, 0.6667, 0.4358], ["Si", 0.3333, 0.0, 0.4358], ["Si", 0.1667, 0.1667, 0.4358], ["Si", 0.3333, 0.5, 0.4358], ["Si", 0.5, 0.8333, 0.4358], ["Si", 0.5, 0.3333, 0.4358], ["Si", 0.6667, 0.6667, 0.4358], ["Si", 0.8333, 0.0, 0.4358], ["Si", 0.6667, 0.1667, 0.4358], ["Si", 0.8333, 0.5, 0.4358], ["Si", 0.0, 0.8333, 0.4358], ["Si", 0.0, 0.3333, 0.4358], ["C", 1.0, 0.5, 0.4221], ["C", 0.1667, 0.8333, 0.4221], ["C", 0.0, 0.0, 0.4221], ["C", 0.1667, 0.3333, 0.4221], ["C", 0.3333, 0.6667, 0.4221], ["C", 0.3333, 0.1667, 0.4221], ["C", 0.5, 0.5, 0.4221], ["C", 0.6667, 0.8333, 0.4221], ["C", 0.5, 1.0, 0.4221], ["C", 0.6667, 0.3333, 0.4221], ["C", 0.8333, 0.6667, 0.4221], ["C", 0.8333, 0.1667, 0.4221], ["Si", 1.0, 0.5, 0.3805], ["Si", 0.1667, 0.8333, 0.3805], ["Si", 0.0, 0.0, 0.3805], ["Si", 0.1667, 0.3333, 0.3805], ["Si", 0.3333, 0.6667, 0.3805], ["Si", 0.3333, 0.1667, 0.3805], ["Si", 0.5, 0.5, 0.3805], ["Si", 0.6667, 0.8333, 0.3805], ["Si", 0.5, 1.0, 0.3805], ["Si", 0.6667, 0.3333, 0.3805], ["Si", 0.8333, 0.6667, 0.3805], ["Si", 0.8333, 0.1667, 0.3805], ["C", 0.1667, 0.6667, 0.3667], ["C", 0.3333, 0.0, 0.3667], ["C", 0.1667, 0.1667, 0.3667], ["C", 0.3333, 0.5, 0.3667], ["C", 0.5, 0.8333, 0.3667], ["C", 0.5, 0.3333, 0.3667], ["C", 0.6667, 0.6667, 0.3667], ["C", 0.8333, 0.0, 0.3667], ["C", 0.6667, 0.1667, 0.3667], ["C", 0.8333, 0.5, 0.3667], ["C", 0.0, 0.8333, 0.3667], ["C", 0.0, 0.3333, 0.3667], ["H", 0.1667, 0.6667, 0.3432], ["H", 0.3333, 0.0, 0.3432], ["H", 0.1667, 0.1667, 0.3432], ["H", 0.3333, 0.5, 0.3432], ["H", 0.5, 0.8333, 0.3432], ["H", 0.5, 0.3333, 0.3432], ["H", 0.6667, 0.6667, 0.3432], ["H", 0.8333, 0.0, 0.3432], ["H", 0.6667, 0.1667, 0.3432], ["H", 0.8333, 0.5, 0.3432], ["H", 0.0, 0.8333, 0.3432], ["H", 0.0, 0.3333, 0.3432], ["Si", 0.9987, 0.4979, 0.0008], ["Si", 0.1706, 0.8352, 0.9991], ["Si", 0.0, 0.9977, 0.9988], ["Si", 0.1598, 0.3329, 1.0], ["Si", 0.332, 0.6649, 0.0014], ["Si", 0.3231, 0.1643, 0.0], ["Si", 0.4977, 0.504, 0.0], ["Si", 0.6615, 0.8318, 0.0003], ["Si", 0.4939, 0.9986, 0.0005], ["Si", 0.6639, 0.3331, 0.0069], ["Si", 0.8317, 0.6705, 0.9966], ["Si", 0.8351, 0.1685, 0.0004], ["C", 0.1648, 0.6662, 0.0134], ["C", 0.3311, 0.0018, 0.0145], ["C", 0.1604, 0.1671, 0.0143], ["C", 0.3296, 0.4968, 0.0144], ["C", 0.4973, 0.8345, 0.0148], ["C", 0.4964, 0.3337, 0.0124], ["C", 0.6669, 0.6671, 0.0137], ["C", 0.8312, 0.9986, 0.0125], ["C", 0.6646, 0.1655, 0.0132], ["C", 0.8314, 0.5023, 0.0125], ["C", 1.0, 0.8305, 0.0126], ["C", 0.9967, 0.3334, 0.0156], ["Si", 0.1667, 0.6668, 0.0552], ["Si", 0.3321, 0.9996, 0.0554], ["Si", 0.1649, 0.1664, 0.0552], ["Si", 0.3325, 0.4993, 0.0555], ["Si", 0.4994, 0.8334, 0.0556], ["Si", 0.4988, 0.3335, 0.0556], ["Si", 0.6673, 0.6674, 0.055], ["Si", 0.8336, 0.9998, 0.0547], ["Si", 0.6664, 0.1659, 0.0559], ["Si", 0.8336, 0.5015, 0.0555], ["Si", 0.9999, 0.8328, 0.0545], ["Si", 0.0002, 0.3332, 0.056], ["C", 0.1667, 0.5, 0.069], ["C", 0.3333, 0.8333, 0.069], ["C", 0.1667, 1.0, 0.069], ["C", 0.3333, 0.3333, 0.069], ["C", 0.5, 0.6667, 0.069], ["C", 0.5, 0.1667, 0.069], ["C", 0.6667, 0.5, 0.069], ["C", 0.8333, 0.8333, 0.069], ["C", 0.6667, 1.0, 0.069], ["C", 0.8333, 0.3333, 0.069], ["C", 0.0, 0.6667, 0.069], ["C", 0.0, 0.1667, 0.069], ["Si", 0.1667, 0.5, 0.1105], ["Si", 0.3333, 0.8333, 0.1105], ["Si", 0.1667, 1.0, 0.1105], ["Si", 0.3333, 0.3333, 0.1105], ["Si", 0.5, 0.6667, 0.1105], ["Si", 0.5, 0.1667, 0.1105], ["Si", 0.6667, 0.5, 0.1105], ["Si", 0.8333, 0.8333, 0.1105], ["Si", 0.6667, 1.0, 0.1105], ["Si", 0.8333, 0.3333, 0.1105], ["Si", 0.0, 0.6667, 0.1105], ["Si", 0.0, 0.1667, 0.1105], ["C", 0.1667, 0.6667, 0.1244], ["C", 0.3333, 0.0, 0.1244], ["C", 0.1667, 0.1667, 0.1244], ["C", 0.3333, 0.5, 0.1244], ["C", 0.5, 0.8333, 0.1244], ["C", 0.5, 0.3333, 0.1244], ["C", 0.6667, 0.6667, 0.1244], ["C", 0.8333, 0.0, 0.1244], ["C", 0.6667, 0.1667, 0.1244], ["C", 0.8333, 0.5, 0.1244], ["C", 0.0, 0.8333, 0.1244], ["C", 0.0, 0.3333, 0.1244], ["Si", 0.1667, 0.6667, 0.1658], ["Si", 0.3333, 0.0, 0.1658], ["Si", 0.1667, 0.1667, 0.1658], ["Si", 0.3333, 0.5, 0.1658], ["Si", 0.5, 0.8333, 0.1658], ["Si", 0.5, 0.3333, 0.1658], ["Si", 0.6667, 0.6667, 0.1658], ["Si", 0.8333, 0.0, 0.1658], ["Si", 0.6667, 0.1667, 0.1658], ["Si", 0.8333, 0.5, 0.1658], ["Si", 0.0, 0.8333, 0.1658], ["Si", 0.0, 0.3333, 0.1658], ["C", 1.0, 0.5, 0.1795], ["C", 0.1667, 0.8333, 0.1795], ["C", 0.0, 0.0, 0.1795], ["C", 0.1667, 0.3333, 0.1795], ["C", 0.3333, 0.6667, 0.1795], ["C", 0.3333, 0.1667, 0.1795], ["C", 0.5, 0.5, 0.1795], ["C", 0.6667, 0.8333, 0.1795], ["C", 0.5, 1.0, 0.1795], ["C", 0.6667, 0.3333, 0.1795], ["C", 0.8333, 0.6667, 0.1795], ["C", 0.8333, 0.1667, 0.1795], ["Si", 1.0, 0.5, 0.2211], ["Si", 0.1667, 0.8333, 0.2211], ["Si", 0.0, 0.0, 0.2211], ["Si", 0.1667, 0.3333, 0.2211], ["Si", 0.3333, 0.6667, 0.2211], ["Si", 0.3333, 0.1667, 0.2211], ["Si", 0.5, 0.5, 0.2211], ["Si", 0.6667, 0.8333, 0.2211], ["Si", 0.5, 1.0, 0.2211], ["Si", 0.6667, 0.3333, 0.2211], ["Si", 0.8333, 0.6667, 0.2211], ["Si", 0.8333, 0.1667, 0.2211], ["C", 0.1667, 0.6667, 0.2349], ["C", 0.3333, 0.0, 0.2349], ["C", 0.1667, 0.1667, 0.2349], ["C", 0.3333, 0.5, 0.2349], ["C", 0.5, 0.8333, 0.2349], ["C", 0.5, 0.3333, 0.2349], ["C", 0.6667, 0.6667, 0.2349], ["C", 0.8333, 0.0, 0.2349], ["C", 0.6667, 0.1667, 0.2349], ["C", 0.8333, 0.5, 0.2349], ["C", 0.0, 0.8333, 0.2349], ["C", 0.0, 0.3333, 0.2349], ["H", 0.1667, 0.6667, 0.2584], ["H", 0.3333, 0.0, 0.2584], ["H", 0.1667, 0.1667, 0.2584], ["H", 0.3333, 0.5, 0.2584], ["H", 0.5, 0.8333, 0.2584], ["H", 0.5, 0.3333, 0.2584], ["H", 0.6667, 0.6667, 0.2584], ["H", 0.8333, 0.0, 0.2584], ["H", 0.6667, 0.1667, 0.2584], ["H", 0.8333, 0.5, 0.2584], ["H", 0.0, 0.8333, 0.2584], ["H", 0.0, 0.3333, 0.2584], ["O", 0.8359, 0.1669, 0.6369], ["O", 0.6704, 0.3435, 0.9024], ["O", 0.3835, 0.4217, 0.6863], ["O", 0.1359, 0.4787, 0.6855], ["O", 0.1766, 0.3527, 0.8726], ["O", 0.9916, 0.4794, 0.9653], ["Ti", 0.3257, 0.5329, 0.6619], ["Si", 0.3512, 0.9285, 0.9417], ["O", 0.6719, 0.5806, 0.6913], ["Ti", 0.5607, 0.4234, 0.6675], ["O", 0.998, 0.9969, 0.6383], ["O", 0.0111, 0.9885, 0.9638], ["Si", 0.1855, 0.2133, 0.8823], ["O", 0.943, 0.1465, 0.688], ["O", 0.3486, 0.6638, 0.966], ["O", 0.1712, 0.2824, 0.7921], ["O", 0.683, 0.586, 0.8959], ["Si", 0.4912, 0.6675, 0.951], ["O", 0.9396, 0.3129, 0.7391], ["Ti", 0.6192, 0.7175, 0.8855], ["O", 0.3159, 0.161, 0.6372], ["O", 0.2746, 0.5184, 0.826], ["O", 0.3784, 0.8277, 0.9197], ["Si", 0.9879, 0.3357, 0.9503], ["O", 0.8478, 0.5077, 0.8083], ["Ti", 0.9857, 0.6929, 0.8196], ["O", 0.0407, 0.8584, 0.9076], ["O", 0.565, 0.2782, 0.7933], ["O", 0.6715, 0.8519, 0.6381], ["O", 0.3236, 0.0371, 0.9226], ["Si", 0.7086, 0.7056, 0.7158], ["O", 0.1416, 0.1741, 0.9166], ["O", 0.5172, 0.0219, 0.8227], ["O", 0.2401, 0.0874, 0.6949], ["O", 0.7865, 0.0464, 0.8348], ["O", 0.0892, 0.4844, 0.7842], ["O", 0.9873, 0.005, 0.8065], ["O", 0.1353, 0.8225, 0.7302], ["O", 0.6598, 0.0274, 0.6805], ["O", 0.6048, 0.5441, 0.7837], ["Ti", 0.8541, 0.4056, 0.8933], ["Si", 0.1768, 0.9074, 0.7613], ["O", 0.3029, 0.1652, 0.9656], ["O", 0.8312, 0.6707, 0.9608], ["O", 0.9674, 0.806, 0.8512], ["Ti", 0.8485, 0.7205, 0.9197], ["O", 0.8187, 0.6881, 0.6371], ["Si", 0.3483, 0.7892, 0.8847], ["O", 0.9998, 0.8485, 0.6823], ["O", 0.5984, 0.697, 0.7408], ["O", 0.2635, 0.6164, 0.8795], ["O", 0.6347, 0.8099, 0.9651], ["O", 0.9986, 0.5179, 0.639], ["Si", 0.061, 0.7641, 0.8764], ["Ti", 0.8973, 0.394, 0.7699], ["O", 0.1912, 0.3661, 0.638], ["Ti", 0.9046, 0.9641, 0.8423], ["Si", 0.2975, 0.5079, 0.8607], ["O", 0.3489, 0.9761, 0.7685], ["Si", 0.5565, 0.8838, 0.6606], ["O", 0.7551, 0.4347, 0.7543], ["O", 0.2403, 0.851, 0.8766], ["O", 0.4606, 0.7336, 0.6777], ["O", 0.8417, 0.3375, 0.8568], ["O", 0.2014, 0.8477, 0.9634], ["O", 0.4897, 0.9565, 0.6377], ["Si", 0.6018, 0.404, 0.7678], ["O", 0.9437, 0.6125, 0.8959], ["Ti", 0.7385, 0.3292, 0.8246], ["O", 0.5036, 0.8408, 0.8679], ["O", 0.7097, 0.8012, 0.8496], ["O", 0.5109, 0.2804, 0.6917], ["O", 0.4944, 0.5241, 0.9646], ["O", 0.9782, 0.6027, 0.6945], ["O", 0.1763, 0.8626, 0.6385], ["O", 0.4875, 0.0007, 0.9648], ["O", 0.0872, 0.7956, 0.7877], ["Si", 0.5361, 0.6471, 0.7745], ["O", 0.1327, 0.338, 0.9643], ["O", 0.4618, 0.3312, 0.7464], ["O", 0.8588, 0.7261, 0.7303], ["O", 0.4865, 0.514, 0.6371], ["O", 0.5766, 0.7818, 0.797], ["Ti", 0.6072, 0.9028, 0.83], ["O", 0.9563, 0.3428, 0.9165], ["Ti", 0.1758, 0.013, 0.6598], ["Ti", 0.1634, 0.0429, 0.936], ["O", 0.0698, 0.6529, 0.847], ["O", 0.4887, 0.6642, 0.9168], ["O", 0.7984, 0.2514, 0.7951], ["O", 0.605, 0.3637, 0.8464], ["O", 0.778, 0.8351, 0.91], ["Ti", 0.8428, 0.8359, 0.6607], ["O", 0.0544, 0.0817, 0.8646], ["O", 0.2715, 0.1118, 0.8128], ["O", 0.8489, 0.1912, 0.965], ["O", 0.1482, 0.0455, 0.7615], ["O", 0.1907, 0.2868, 0.7271], ["Ti", 0.3525, 0.2716, 0.7128], ["O", 0.7545, 0.8435, 0.6939], ["O", 0.8538, 0.3276, 0.6815], ["O", 0.4611, 0.5324, 0.8666], ["O", 0.3515, 0.2472, 0.8796], ["Si", 0.1456, 0.1195, 0.7931], ["Ti", 0.0527, 0.3043, 0.7115], ["Si", 0.816, 0.1638, 0.672], ["O", 0.6516, 0.3654, 0.6385], ["Si", 0.9913, 0.4874, 0.6738], ["O", 0.3607, 0.5481, 0.7723], ["Ti", 0.4233, 0.089, 0.8008], ["Si", 0.9925, 0.7454, 0.71], ["O", 0.3153, 0.6507, 0.6337], ["Ti", 0.5428, 0.3904, 0.8794], ["Si", 0.2195, 0.4556, 0.7932]]}, "structure_after_r2scan": {"lattice_angstrom": [[9.228, 5.328, 0.0], [-9.228, 5.328, 0.0], [0.0, 0.0, 45.552]], "sites_fractional": [["Si", 0.0007, 0.503, 0.6028], ["Si", 0.17, 0.8375, 0.602], ["Si", 0.0016, 0.002, 0.6007], ["Si", 0.1719, 0.3396, 0.6025], ["Si", 0.3297, 0.6635, 0.599], ["Si", 0.3333, 0.1679, 0.601], ["Si", 0.4973, 0.5032, 0.6008], ["Si", 0.6669, 0.8352, 0.6005], ["Si", 0.4992, 0.9933, 0.6027], ["Si", 0.664, 0.3391, 0.603], ["Si", 0.8327, 0.6699, 0.6011], ["Si", 0.8347, 0.1693, 0.6014], ["C", 0.1644, 0.669, 0.5878], ["C", 0.3371, 0.0018, 0.5882], ["C", 0.1664, 0.169, 0.5881], ["C", 0.3334, 0.5005, 0.5858], ["C", 0.5001, 0.8316, 0.587], ["C", 0.4982, 0.3355, 0.5878], ["C", 0.6665, 0.6687, 0.5875], ["C", 0.8344, 0.0017, 0.5878], ["C", 0.665, 0.1681, 0.5898], ["C", 0.834, 0.5024, 0.5887], ["C", 0.0015, 0.8353, 0.5878], ["C", 0.0017, 0.3366, 0.5888], ["Si", 0.1655, 0.667, 0.5464], ["Si", 0.3344, 0.0002, 0.5467], ["Si", 0.1665, 0.1673, 0.5465], ["Si", 0.3332, 0.4995, 0.5456], ["Si", 0.5002, 0.8329, 0.546], ["Si", 0.4994, 0.3335, 0.5465], ["Si", 0.6662, 0.6669, 0.5462], ["Si", 0.8337, 0.0002, 0.5462], ["Si", 0.6657, 0.167, 0.5473], ["Si", 0.8336, 0.5003, 0.5469], ["Si", 0.0005, 0.8334, 0.5464], ["Si", 0.0007, 0.3343, 0.5469], ["C", 0.1667, 0.5, 0.5326], ["C", 0.3333, 0.8333, 0.5326], ["C", 0.1667, 1.0, 0.5326], ["C", 0.3333, 0.3333, 0.5326], ["C", 0.5, 0.6667, 0.5326], ["C", 0.5, 0.1667, 0.5326], ["C", 0.6667, 0.5, 0.5326], ["C", 0.8333, 0.8333, 0.5326], ["C", 0.6667, 1.0, 0.5326], ["C", 0.8333, 0.3333, 0.5326], ["C", 0.0, 0.6667, 0.5326], ["C", 0.0, 0.1667, 0.5326], ["Si", 0.1667, 0.5, 0.4911], ["Si", 0.3333, 0.8333, 0.4911], ["Si", 0.1667, 1.0, 0.4911], ["Si", 0.3333, 0.3333, 0.4911], ["Si", 0.5, 0.6667, 0.4911], ["Si", 0.5, 0.1667, 0.4911], ["Si", 0.6667, 0.5, 0.4911], ["Si", 0.8333, 0.8333, 0.4911], ["Si", 0.6667, 1.0, 0.4911], ["Si", 0.8333, 0.3333, 0.4911], ["Si", 0.0, 0.6667, 0.4911], ["Si", 0.0, 0.1667, 0.4911], ["C", 0.1667, 0.6667, 0.4772], ["C", 0.3333, 0.0, 0.4772], ["C", 0.1667, 0.1667, 0.4772], ["C", 0.3333, 0.5, 0.4772], ["C", 0.5, 0.8333, 0.4772], ["C", 0.5, 0.3333, 0.4772], ["C", 0.6667, 0.6667, 0.4772], ["C", 0.8333, 0.0, 0.4772], ["C", 0.6667, 0.1667, 0.4772], ["C", 0.8333, 0.5, 0.4772], ["C", 0.0, 0.8333, 0.4772], ["C", 0.0, 0.3333, 0.4772], ["Si", 0.1667, 0.6667, 0.4358], ["Si", 0.3333, 0.0, 0.4358], ["Si", 0.1667, 0.1667, 0.4358], ["Si", 0.3333, 0.5, 0.4358], ["Si", 0.5, 0.8333, 0.4358], ["Si", 0.5, 0.3333, 0.4358], ["Si", 0.6667, 0.6667, 0.4358], ["Si", 0.8333, 0.0, 0.4358], ["Si", 0.6667, 0.1667, 0.4358], ["Si", 0.8333, 0.5, 0.4358], ["Si", 0.0, 0.8333, 0.4358], ["Si", 0.0, 0.3333, 0.4358], ["C", 1.0, 0.5, 0.4221], ["C", 0.1667, 0.8333, 0.4221], ["C", 0.0, 0.0, 0.4221], ["C", 0.1667, 0.3333, 0.4221], ["C", 0.3333, 0.6667, 0.4221], ["C", 0.3333, 0.1667, 0.4221], ["C", 0.5, 0.5, 0.4221], ["C", 0.6667, 0.8333, 0.4221], ["C", 0.5, 1.0, 0.4221], ["C", 0.6667, 0.3333, 0.4221], ["C", 0.8333, 0.6667, 0.4221], ["C", 0.8333, 0.1667, 0.4221], ["Si", 1.0, 0.5, 0.3805], ["Si", 0.1667, 0.8333, 0.3805], ["Si", 0.0, 0.0, 0.3805], ["Si", 0.1667, 0.3333, 0.3805], ["Si", 0.3333, 0.6667, 0.3805], ["Si", 0.3333, 0.1667, 0.3805], ["Si", 0.5, 0.5, 0.3805], ["Si", 0.6667, 0.8333, 0.3805], ["Si", 0.5, 1.0, 0.3805], ["Si", 0.6667, 0.3333, 0.3805], ["Si", 0.8333, 0.6667, 0.3805], ["Si", 0.8333, 0.1667, 0.3805], ["C", 0.1667, 0.6667, 0.3667], ["C", 0.3333, 0.0, 0.3667], ["C", 0.1667, 0.1667, 0.3667], ["C", 0.3333, 0.5, 0.3667], ["C", 0.5, 0.8333, 0.3667], ["C", 0.5, 0.3333, 0.3667], ["C", 0.6667, 0.6667, 0.3667], ["C", 0.8333, 0.0, 0.3667], ["C", 0.6667, 0.1667, 0.3667], ["C", 0.8333, 0.5, 0.3667], ["C", 0.0, 0.8333, 0.3667], ["C", 0.0, 0.3333, 0.3667], ["H", 0.1667, 0.6667, 0.3432], ["H", 0.3333, 0.0, 0.3432], ["H", 0.1667, 0.1667, 0.3432], ["H", 0.3333, 0.5, 0.3432], ["H", 0.5, 0.8333, 0.3432], ["H", 0.5, 0.3333, 0.3432], ["H", 0.6667, 0.6667, 0.3432], ["H", 0.8333, 0.0, 0.3432], ["H", 0.6667, 0.1667, 0.3432], ["H", 0.8333, 0.5, 0.3432], ["H", 0.0, 0.8333, 0.3432], ["H", 0.0, 0.3333, 0.3432], ["Si", 0.0003, 0.496, 0.0004], ["Si", 0.1726, 0.8333, 0.999], ["Si", 0.0023, 0.9961, 0.9985], ["Si", 0.1621, 0.331, 0.0001], ["Si", 0.3343, 0.663, 0.0011], ["Si", 0.3263, 0.1632, 0.9999], ["Si", 0.4997, 0.502, 0.0002], ["Si", 0.6633, 0.8302, 0.0001], ["Si", 0.4958, 0.9965, 0.0005], ["Si", 0.6659, 0.3318, 0.0065], ["Si", 0.8339, 0.6682, 0.9969], ["Si", 0.8364, 0.1667, 0.0003], ["C", 0.1666, 0.6645, 0.013], ["C", 0.3329, 0.0003, 0.0144], ["C", 0.163, 0.1655, 0.0141], ["C", 0.3312, 0.4954, 0.0144], ["C", 0.499, 0.833, 0.0147], ["C", 0.4983, 0.3323, 0.0126], ["C", 0.6689, 0.666, 0.0137], ["C", 0.8331, 0.9973, 0.0122], ["C", 0.6659, 0.1639, 0.0132], ["C", 0.8334, 0.5006, 0.0125], ["C", 0.002, 0.8294, 0.0125], ["C", 0.9984, 0.3319, 0.0155], ["Si", 0.1669, 0.6663, 0.0549], ["Si", 0.3322, 0.9993, 0.0553], ["Si", 0.1652, 0.166, 0.055], ["Si", 0.3326, 0.499, 0.0554], ["Si", 0.4994, 0.833, 0.0555], ["Si", 0.4991, 0.3332, 0.0556], ["Si", 0.6677, 0.6672, 0.0549], ["Si", 0.8339, 0.9994, 0.0545], ["Si", 0.6665, 0.1657, 0.0558], ["Si", 0.8337, 0.501, 0.0555], ["Si", 0.0003, 0.8326, 0.0543], ["Si", 0.0004, 0.333, 0.0558], ["C", 0.1667, 0.5, 0.069], ["C", 0.3333, 0.8333, 0.069], ["C", 0.1667, 1.0, 0.069], ["C", 0.3333, 0.3333, 0.069], ["C", 0.5, 0.6667, 0.069], ["C", 0.5, 0.1667, 0.069], ["C", 0.6667, 0.5, 0.069], ["C", 0.8333, 0.8333, 0.069], ["C", 0.6667, 1.0, 0.069], ["C", 0.8333, 0.3333, 0.069], ["C", 0.0, 0.6667, 0.069], ["C", 0.0, 0.1667, 0.069], ["Si", 0.1667, 0.5, 0.1105], ["Si", 0.3333, 0.8333, 0.1105], ["Si", 0.1667, 1.0, 0.1105], ["Si", 0.3333, 0.3333, 0.1105], ["Si", 0.5, 0.6667, 0.1105], ["Si", 0.5, 0.1667, 0.1105], ["Si", 0.6667, 0.5, 0.1105], ["Si", 0.8333, 0.8333, 0.1105], ["Si", 0.6667, 1.0, 0.1105], ["Si", 0.8333, 0.3333, 0.1105], ["Si", 0.0, 0.6667, 0.1105], ["Si", 0.0, 0.1667, 0.1105], ["C", 0.1667, 0.6667, 0.1244], ["C", 0.3333, 0.0, 0.1244], ["C", 0.1667, 0.1667, 0.1244], ["C", 0.3333, 0.5, 0.1244], ["C", 0.5, 0.8333, 0.1244], ["C", 0.5, 0.3333, 0.1244], ["C", 0.6667, 0.6667, 0.1244], ["C", 0.8333, 0.0, 0.1244], ["C", 0.6667, 0.1667, 0.1244], ["C", 0.8333, 0.5, 0.1244], ["C", 0.0, 0.8333, 0.1244], ["C", 0.0, 0.3333, 0.1244], ["Si", 0.1667, 0.6667, 0.1658], ["Si", 0.3333, 0.0, 0.1658], ["Si", 0.1667, 0.1667, 0.1658], ["Si", 0.3333, 0.5, 0.1658], ["Si", 0.5, 0.8333, 0.1658], ["Si", 0.5, 0.3333, 0.1658], ["Si", 0.6667, 0.6667, 0.1658], ["Si", 0.8333, 0.0, 0.1658], ["Si", 0.6667, 0.1667, 0.1658], ["Si", 0.8333, 0.5, 0.1658], ["Si", 0.0, 0.8333, 0.1658], ["Si", 0.0, 0.3333, 0.1658], ["C", 1.0, 0.5, 0.1795], ["C", 0.1667, 0.8333, 0.1795], ["C", 0.0, 0.0, 0.1795], ["C", 0.1667, 0.3333, 0.1795], ["C", 0.3333, 0.6667, 0.1795], ["C", 0.3333, 0.1667, 0.1795], ["C", 0.5, 0.5, 0.1795], ["C", 0.6667, 0.8333, 0.1795], ["C", 0.5, 1.0, 0.1795], ["C", 0.6667, 0.3333, 0.1795], ["C", 0.8333, 0.6667, 0.1795], ["C", 0.8333, 0.1667, 0.1795], ["Si", 1.0, 0.5, 0.2211], ["Si", 0.1667, 0.8333, 0.2211], ["Si", 0.0, 0.0, 0.2211], ["Si", 0.1667, 0.3333, 0.2211], ["Si", 0.3333, 0.6667, 0.2211], ["Si", 0.3333, 0.1667, 0.2211], ["Si", 0.5, 0.5, 0.2211], ["Si", 0.6667, 0.8333, 0.2211], ["Si", 0.5, 1.0, 0.2211], ["Si", 0.6667, 0.3333, 0.2211], ["Si", 0.8333, 0.6667, 0.2211], ["Si", 0.8333, 0.1667, 0.2211], ["C", 0.1667, 0.6667, 0.2349], ["C", 0.3333, 0.0, 0.2349], ["C", 0.1667, 0.1667, 0.2349], ["C", 0.3333, 0.5, 0.2349], ["C", 0.5, 0.8333, 0.2349], ["C", 0.5, 0.3333, 0.2349], ["C", 0.6667, 0.6667, 0.2349], ["C", 0.8333, 0.0, 0.2349], ["C", 0.6667, 0.1667, 0.2349], ["C", 0.8333, 0.5, 0.2349], ["C", 0.0, 0.8333, 0.2349], ["C", 0.0, 0.3333, 0.2349], ["H", 0.1667, 0.6667, 0.2584], ["H", 0.3333, 0.0, 0.2584], ["H", 0.1667, 0.1667, 0.2584], ["H", 0.3333, 0.5, 0.2584], ["H", 0.5, 0.8333, 0.2584], ["H", 0.5, 0.3333, 0.2584], ["H", 0.6667, 0.6667, 0.2584], ["H", 0.8333, 0.0, 0.2584], ["H", 0.6667, 0.1667, 0.2584], ["H", 0.8333, 0.5, 0.2584], ["H", 0.0, 0.8333, 0.2584], ["H", 0.0, 0.3333, 0.2584], ["O", 0.8381, 0.1623, 0.6367], ["O", 0.681, 0.3302, 0.9019], ["O", 0.3901, 0.4111, 0.6858], ["O", 0.1425, 0.4694, 0.6854], ["O", 0.1912, 0.3401, 0.8721], ["O", 0.9939, 0.4755, 0.9648], ["Ti", 0.3338, 0.5274, 0.6613], ["Si", 0.3563, 0.9198, 0.9415], ["O", 0.6813, 0.5727, 0.6916], ["Ti", 0.5673, 0.4199, 0.6673], ["O", 0.0036, 0.9936, 0.638], ["O", 0.0163, 0.9859, 0.9635], ["Si", 0.2015, 0.2008, 0.8811], ["O", 0.9526, 0.1382, 0.686], ["O", 0.3527, 0.6599, 0.9656], ["O", 0.1876, 0.2615, 0.7934], ["O", 0.6958, 0.5758, 0.8965], ["Si", 0.4958, 0.6629, 0.951], ["O", 0.9447, 0.2889, 0.7382], ["Ti", 0.6318, 0.7072, 0.8861], ["O", 0.3188, 0.1584, 0.637], ["O", 0.2902, 0.5042, 0.8258], ["O", 0.387, 0.82, 0.9198], ["Si", 0.9918, 0.3314, 0.9505], ["O", 0.8677, 0.4963, 0.8074], ["Ti", 0.0032, 0.6831, 0.8185], ["O", 0.0505, 0.8426, 0.9072], ["O", 0.5803, 0.2612, 0.7933], ["O", 0.6764, 0.8494, 0.6379], ["O", 0.3298, 0.0285, 0.9221], ["Si", 0.721, 0.6976, 0.7161], ["O", 0.1528, 0.1621, 0.9152], ["O", 0.5279, 0.9949, 0.8215], ["O", 0.2521, 0.0779, 0.6946], ["O", 0.8015, 0.0277, 0.8326], ["O", 0.1046, 0.4605, 0.7831], ["O", 0.0013, 0.9804, 0.8058], ["O", 0.1505, 0.8129, 0.7285], ["O", 0.6672, 0.0209, 0.6805], ["O", 0.6241, 0.5279, 0.783], ["Ti", 0.864, 0.3917, 0.8924], ["Si", 0.1952, 0.8937, 0.76], ["O", 0.3111, 0.1628, 0.9652], ["O", 0.837, 0.6642, 0.961], ["O", 0.9819, 0.7916, 0.8507], ["Ti", 0.8603, 0.71, 0.9199], ["O", 0.8221, 0.6869, 0.6369], ["Si", 0.3622, 0.7775, 0.8849], ["O", 0.0077, 0.8437, 0.6821], ["O", 0.6099, 0.6839, 0.7413], ["O", 0.2777, 0.6051, 0.879], ["O", 0.6373, 0.8069, 0.9648], ["O", 0.0019, 0.5091, 0.6389], ["Si", 0.0738, 0.7499, 0.876], ["Ti", 0.9123, 0.3746, 0.7692], ["O", 0.197, 0.362, 0.6377], ["Ti", 0.9193, 0.948, 0.8416], ["Si", 0.312, 0.496, 0.8605], ["O", 0.3684, 0.9642, 0.7664], ["Si", 0.5618, 0.8796, 0.6603], ["O", 0.77, 0.4158, 0.7537], ["O", 0.2529, 0.8375, 0.8761], ["O", 0.4668, 0.7274, 0.677], ["O", 0.8558, 0.322, 0.8563], ["O", 0.2051, 0.8441, 0.963], ["O", 0.4944, 0.9536, 0.6379], ["Si", 0.6168, 0.3855, 0.7673], ["O", 0.9542, 0.5977, 0.8945], ["Ti", 0.7559, 0.3211, 0.824], ["O", 0.5189, 0.8295, 0.8686], ["O", 0.7246, 0.7863, 0.8503], ["O", 0.5211, 0.2734, 0.6904], ["O", 0.4976, 0.5199, 0.9647], ["O", 0.9865, 0.5961, 0.6936], ["O", 0.1798, 0.8584, 0.6378], ["O", 0.4906, 0.9956, 0.9648], ["O", 0.1089, 0.7781, 0.786], ["Si", 0.5506, 0.6271, 0.7747], ["O", 0.1358, 0.3331, 0.9644], ["O", 0.4766, 0.3134, 0.746], ["O", 0.8721, 0.7186, 0.7302], ["O", 0.4907, 0.5119, 0.6368], ["O", 0.5909, 0.7606, 0.7975], ["Ti", 0.6205, 0.883, 0.8296], ["O", 0.9679, 0.3342, 0.9162], ["Ti", 0.1828, 0.008, 0.6593], ["Ti", 0.1723, 0.0363, 0.9368], ["O", 0.0865, 0.6413, 0.8457], ["O", 0.498, 0.6568, 0.9168], ["O", 0.8119, 0.2365, 0.795], ["O", 0.6262, 0.3645, 0.8457], ["O", 0.7917, 0.8258, 0.9103], ["Ti", 0.8502, 0.8346, 0.6607], ["O", 0.0741, 0.0696, 0.8628], ["O", 0.2863, 0.0864, 0.8122], ["O", 0.8505, 0.1887, 0.9648], ["O", 0.1636, 0.0296, 0.761], ["O", 0.2002, 0.272, 0.7266], ["Ti", 0.3646, 0.2602, 0.7123], ["O", 0.7628, 0.8358, 0.6946], ["O", 0.8608, 0.3199, 0.6817], ["O", 0.4758, 0.5222, 0.8669], ["O", 0.3674, 0.2353, 0.8782], ["Si", 0.1612, 0.0985, 0.7931], ["Ti", 0.0646, 0.2921, 0.7106], ["Si", 0.8229, 0.1573, 0.6718], ["O", 0.6566, 0.3645, 0.6379], ["Si", 0.9986, 0.4788, 0.6736], ["O", 0.3762, 0.5244, 0.7724], ["Ti", 0.4402, 0.069, 0.7996], ["Si", 0.0044, 0.7398, 0.7092], ["O", 0.3156, 0.6444, 0.6339], ["Ti", 0.5584, 0.3817, 0.8787], ["Si", 0.235, 0.4347, 0.7933]]}, "definitions": "The barrier for holes is the channel's valence edge less the insulator's, and that for electrons is the insulator's conduction edge less the channel's. By our own rule, the glass's valence edge passes over one filled level for every 20 anions, which in oxides usually puts it 0.2 to 0.7 eV under the highest, and with nitrogen can put it further. Its conduction edge passes over up to as many empty levels that are spread over fewer than ten atoms.", "notes_on_the_results": {"known_limit": "Against 12 measured cases on GaN and SiC, ten of this method's conduction edges were within about 0.8 eV, as often high as low. MgO's was about 3 eV too low, and that of an oxide of Al and Ti 1.5 eV too high. So a change in the barrier for electrons between insulators was no better than predicting none. "}, "run_times": ["r²SCAN and HSE06 on the channel's crystal (8 atoms): 8 s on 16 vCPUs (Intel Xeon).", "melt, quench and vibrations of the glass with PET-MAD, 6 runs (108 atoms): 1,523 to 1,794 s each on 4 vCPUs (AMD EPYC).", "r²SCAN relaxation of the glass in the DFT code, 6 runs (108 atoms): 120 to 545 s each on 16 vCPUs (AMD EPYC, Intel Xeon).", "levels of the glass in the DFT code, once with HSE06 and twice with dielectric-dependent PBE0, 6 runs (108 atoms): 301 to 599 s each on 16 vCPUs (AMD EPYC, Intel Xeon).", "melt and quench of the insulator on the channel with PET-MAD, 10 runs (282 atoms): 758 to 1,489 s each on 16 vCPUs (AMD EPYC, Intel Xeon).", "r²SCAN relaxation of the stack in the DFT code, 10 runs (378 atoms): 157 to 323 s each on 16 vCPUs (AMD EPYC, Intel Xeon)."]}